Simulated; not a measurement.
{"formula": "Ti4Zn2In5", "space_group": "P2/m", "property": "electric field gradients and quadrupole couplings", "method": {"name": "r²SCAN", "program": "dft", "known_error": "In our tests on 74 crystals, 83 quadrupole couplings of various elements lay typically 10% from the measured ones, and within 25% four times in five, though small ones can be far off."}, "notes": ["The gradients are for atoms at rest. Vzz is the tensor's principal value of largest size. A coupling is the size of eQVzz/h, for the isotope's tabulated quadrupole moment Q (Stone, IAEA, INDC(NDS)-0833, 2021). A site's number counts its element's sites in the structure's order.", "Spin–orbit coupling is left out, which can move the gradients at and beside In. In our tests it moved some heavy elements' by next to nothing, and Bi's in Bi₂Se₃ by over half."], "caution": "Some of these results are doubtful; see the notes after them.", "structure": {"cell": {"a": 7.322, "b": 3.059, "c": 9.194, "beta": 95.35}, "sites": [["Ti", "2m", 0.2595, 0, 0.5625], ["Ti", "2m", 0.3201, 0, 0.1331], ["Zn", "2n", 0.4297, 0.5, 0.3708], ["In", "1b", 0, 0.5, 0], ["In", "2n", 0.0516, 0.5, 0.3237], ["In", "2n", 0.3363, 0.5, 0.8489]], "relaxed_in": "r²SCAN", "starting_structure": "a calculated one from the Alexandria database"}, "values": {"sites": {"Ti1": {"Vzz_1e21_V_per_m2": -6.08, "asymmetry": 0.49, "isotope": "49Ti", "quadrupole_coupling_size_MHz": 36.3, "highest_NQR_line_MHz": 7.58}, "Ti2": {"Vzz_1e21_V_per_m2": -4.83, "asymmetry": 0.68, "isotope": "49Ti", "quadrupole_coupling_size_MHz": 28.9, "highest_NQR_line_MHz": 5.88}, "Zn": {"Vzz_1e21_V_per_m2": -2.05, "asymmetry": 0.39, "isotope": "67Zn", "quadrupole_coupling_size_MHz": 6.05, "highest_NQR_line_MHz": 1.76}, "In1": {"Vzz_1e21_V_per_m2": -15.1, "asymmetry": 0.69, "Vzz_axis": "at 58° to its shortest bond (to In)", "isotope": "115In", "quadrupole_coupling_size_MHz": 283, "highest_NQR_line_MHz": 45.2}, "In2": {"Vzz_1e21_V_per_m2": -5.62, "asymmetry": 0.15, "Vzz_axis": "at 22° to its shortest bond (to Zn)", "isotope": "115In", "quadrupole_coupling_size_MHz": 105, "highest_NQR_line_MHz": 17.5}, "In3": {"Vzz_1e21_V_per_m2": -6.21, "asymmetry": 0.12, "Vzz_axis": "at 28° to its shortest bond (to Zn)", "isotope": "115In", "quadrupole_coupling_size_MHz": 116, "highest_NQR_line_MHz": 19.3}}}, "ground_state": {"method": "r²SCAN", "program": "dft", "energy_above_hull_meV_per_atom": 44, "magnetic_order": "none"}, "notes_on_the_results": {"notes": ["By Löwdin's projections, In1's p orbital along the axis of Vzz holds 0.93 electrons, and the two across it 0.68 each on average; In2's p orbital along the axis of Vzz holds 0.95 electrons, and the two across it 0.78 each on average; In3's p orbital along the axis of Vzz holds 0.95 electrons, and the two across it 0.78 each on average. These counts move charge from anions to cations, so they compare only between sites with like neighbours, and to about 0.03 electron. In our tests such counts followed large changes of a gradient, but not always those of about 10%.", "At Ti1, Ti2 and Zn, a coarser mesh of k-points may change the gradient by up to a quarter, or by 0.04 × 10²¹ V/m² where it is small."]}, "run_times": {"this_property": ["r²SCAN single point with electric field gradients, 2 runs (11 atoms): 15 s (440 k-points) and 26 s (924 k-points) on 16 vCPUs (AMD EPYC).", "r²SCAN single point (11 atoms, 440 k-points): 18 s on 16 vCPUs (AMD EPYC).", "Together these used 16 vCPU-minutes."]}}